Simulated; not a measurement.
{"fragment": "Ru(dmbd)(CO)3", "formula": "RuC9H10O3", "abbreviations": {"dmbd": "2,3-dimethylbutadiene, C6H10"}, "face": "RuAl(110)", "about": "Part of a network of reactions for the thermal atomic layer deposition of RuAl on itself. The slab was cut from the crystal at rev-vdW-DF2's lattice (a = 2.993 Å), and is 6.3 Å thick, with its lowest 50% of atoms held and Al and Ru outermost. In rev-vdW-DF2 its surface energy is 42% above that of the lowest face that was tried, (100), at chemical potentials midway between those of the film's equilibria with its two neighbouring solids. In rev-vdW-DF2's tests of this slab with Cl, CO and an adatom, a finer k-mesh than the energies' moved an energy of adsorption by up to 0.007 eV (0.4%), a wider cell (where the site was the same) by 0.01 eV (0.6%), and more held layers by 0.05 eV (2.7%), where the percentages are of those energies' mean size. The clean slab has no moment in rev-vdW-DF2, but r²SCAN+rVV10 has a magnetic state that is 1 meV an atom lower, which isn't used.", "method": "Plane-wave PAW DFT. rev-vdW-DF2 made the structures and vibrations, from starts that learned potentials proposed, and r²SCAN+rVV10, optB88-vdW and RPBE are single points on those structures. optB88-vdW is close kin to rev-vdW-DF2, so their agreement shows little, and RPBE has no dispersion, so it binds large fragments too weakly. A star marks what is adsorbed. Each fragment is alone in its cell on a clean face, where a film that grows is crowded and rough. Energies are electronic, with no zero-point energy unless they say so. The slab is Al56Ru56, with its lowest 56 atoms held, in a cell of 1.77 nm² by 25 Å, with a dipole correction. Its k-mesh is 2×2 shifted for structures and 3×3 shifted for energies, which are extrapolated from a Gaussian smearing of 0.2 eV. Each energy had a search for lower electronic states. rev-vdW-DF2's also tested for a magnet, and the other methods have spin only where it found one. Free molecules and solids were relaxed in rev-vdW-DF2 too, in cells and meshes of their own, and each method has one cutoff for them and the slab. Atoms count as bonded within 1.22 times the sum of their covalent radii plus 0.1 Å, and hollows of different stacking aren't told apart. Wavenumbers are with the slab held still, so by the reduced mass the stretch of a bond to one of its atoms is too low, by up to about half where that atom is much the lighter.", "search": "The learned potential PET-MAD relaxed 112 starts, which were made by bringing the free molecule down onto the face, and as that could put its centre on the slab, 72 more that were docked. It then tried 96 changes to the lowest. Another learned potential relaxed 144 more starts. DFT relaxed 4 of the proposed structures.", "known_errors": ["Against 9 binding energies of H, O and small molecules on Ru, Rh and Ir, derived from measurements, the mean absolute error was 0.33 eV (29% of the mean size) in rev-vdW-DF2, 0.49 (43%) in r²SCAN+rVV10, 0.33 (29%) in optB88-vdW and 0.29 (25%) in RPBE. In rev-vdW-DF2, all of them were too strong. RPBE's error is mostly that of NH₃ and two alkanes, which it binds too weakly or not at all. In rev-vdW-DF2, 7 differences between them of over 0.2 eV (0.61 on average) were 25% off, and 100% had the right sign. So rev-vdW-DF2 missed our pass mark (0.2 eV and 25%, with differences under 50% off and 85% right in sign). Trends between faces are barely tested. No measured case had a halogen, a precursor or a large ligand, or was on Mo or a compound.", "In all 26 whole reactions that were checked against tabulated enthalpies (of metal halides, carbonyls and RuO₄), all four methods put the way from the gaseous precursor to the film too far uphill, by a mean 1.6 to 1.9 eV a molecule (47% to 57% of the mean size). Their spread doesn't show this error, and how it's shared among the steps is unknown.", "A random 75 early fragments were searched again, about three times as hard and from another seed. In rev-vdW-DF2 that found a state over 0.1 eV lower (3% of a mean formation energy) in 6 of them, by at most 0.8 eV. The larger ones among them had had about 50 to 65 starts on PET-MAD, where later ones have 112."], "first_starts_that_became_something_else_on_PET-MAD": {"Ru(dmbd)(CO)2* + CO*": 7}, "adsorption_energy_eV": {"reaction": "Ru(dmbd)(CO)3(g) → Ru(dmbd)(CO)3*", "rev-vdW-DF2": -3.04, "r²SCAN+rVV10": -3.58, "optB88-vdW": -2.82, "RPBE": -0.41, "range": "3.17 eV, 129% of their mean size (0.76 eV without RPBE)", "signs": "agree"}, "formation_energy_eV": {"reaction": "Ru(solid) + 9 CH4(g) + 3 H2O(g) → Ru(dmbd)(CO)3* + 16 H2(g)", "rev-vdW-DF2": 8.16, "r²SCAN+rVV10": 9.06, "optB88-vdW": 8.04, "RPBE": 11.78, "range": "3.74 eV, 40% of their mean size (1.02 eV without RPBE)", "signs": "agree"}, "desorption": {"about": "Whole, by detailed balance with an ideal gas, assuming that every collision sticks with no barrier, on 15 sites a nm². It may react sooner. The adsorbate's atoms vibrate harmonically on a rigid slab, with imaginary modes and those under 50 cm⁻¹ raised to that, which understates the entropy of what is loosely bound.", "°C": [200, 300, 400], "rev-vdW-DF2_zero_point_change_on_adsorbing_eV": -0.1, "free_energy_of_adsorption_at_10_Pa_eV": {"rev-vdW-DF2": [-1.5, -1.16, -0.83], "r²SCAN+rVV10": [-2.04, -1.7, -1.37], "optB88-vdW": [-1.28, -0.94, -0.61]}, "log10_rate_constant_per_s": {"rev-vdW-DF2": [-12.3, -6.6, -2.6], "r²SCAN+rVV10": [-18.0, -11.3, -6.6], "optB88-vdW": [-9.9, -4.6, -1.0], "range": [8.1, 6.7, 5.6]}, "unbound_at_this_structure_or_too_weakly_bound_for_a_rate_in": ["RPBE"]}, "in_rev-vdW-DF2": {"bonded": "Ru to 2 Al and 2 Ru; C to 1 Al and 2 Ru (×2); H to 1 Ru; C to 2 Ru; O to 1 Ru (×2)", "bonds_to_the_slab_Å": {"Ru1–Al(s)": [2.6, 2.69], "Ru1–Ru(s)": [2.72, 3.04], "C2–Ru(s)": [2.26, 2.41], "C2–Al(s)": [2.51], "H3–Ru(s)": [1.9], "C18–Ru(s)": [2.02, 2.26], "O19–Ru(s)": [2.28], "C20–Ru(s)": [2.14, 2.15], "C20–Al(s)": [2.26], "O21–Ru(s)": [2.23]}, "own_bonds_Å": {"C2–H3": 1.17, "Ru1–C5": 2.42, "C2–C5": 1.48, "C5–C6": 1.52, "Ru1–C10": 2.24, "C5–C10": 1.45, "Ru1–C11": 2.22, "C10–C11": 1.43, "C10–C14": 1.51, "Ru1–C18": 2.13, "C18–O19": 1.23, "Ru1–C20": 2.11, "C20–O21": 1.25, "Ru1–C22": 1.92, "C22–O23": 1.16}, "bader_charge_e": -1.93, "bader_charges_e": {"Ru1": 0.18, "C2": -0.32, "C5": -0.07, "C6": 0.04, "C10": -0.07, "C11": -0.12, "C14": 0.02, "C18": 0.46, "O19": -1.08, "C20": 0.18, "O21": -1.06, "C22": 0.89, "O23": -1.13}, "work_function_eV": {"clean": 4.91, "with_it": 4.57}, "d_band_centre_of_the_bonded_atoms_when_clean_eV": -0.83, "largest_move_of_a_slab_atom_Å": 0.25, "wavenumbers_cm-1": "59 71 82 109 121 127 135 146 156 159 188 198 231 245 260 264 296 298 320 325 349 364 387 389 400 435 446 463 471 505 517 528 571 678 704 763 878 908 965 970 1003 1005 1056 1134 1178 1238 1288 1344 1356 1365 1385 1412 1430 1434 1439 1440 1465 1522 1946 2270 2865 2922 2923 2972 2993 3047 3051 3062 3129", "poses_and_their_eV_above_it_on_the_structures_mesh": [["Ru to 2 Al and 2 Ru; C to 1 Al and 2 Ru (×2); H to 1 Ru; C to 2 Ru; O to 1 Ru (×2)", 0.0], ["Ru to 1 Al and 2 Ru; C to 1 Al and 1 Ru; O to 1 Ru; C to 1 Ru; C to 1 Al and 2 Ru; O to 1 Al", 0.06], ["Ru to 2 Al and 2 Ru; C to 1 Al and 2 Ru (×2); O to 1 Ru (×2)", 0.12]], "structure_Å": "Ru1 0.00 0.00 2.06; C2 -3.00 1.42 1.85; H3 -3.76 0.54 1.88; H4 -3.61 2.29 2.17; C5 -1.94 1.20 2.86; C6 -1.62 2.47 3.64; H7 -1.35 3.31 2.99; H8 -0.82 2.34 4.38; H9 -2.53 2.75 4.20; C10 -1.72 -0.08 3.49; C11 -0.50 -0.31 4.20; H12 -0.34 -1.31 4.60; H13 0.01 0.49 4.75; C14 -2.78 -1.15 3.50; H15 -2.39 -2.10 3.88; H16 -3.59 -0.81 4.16; H17 -3.23 -1.34 2.51; C18 2.01 -0.58 1.66; O19 3.07 -0.39 2.26; C20 -0.52 -1.98 1.55; O21 -0.88 -2.97 2.22; C22 0.92 1.58 2.64; O23 1.53 2.45 3.11; Al(s) -1.47 -0.72 -0.07; Al(s) 0.99 1.09 -0.08; Ru(s) -1.53 1.82 0.18; Ru(s) 1.11 -1.64 0.20; Al(s) -3.89 2.76 -0.08; Ru(s) -3.88 0.13 0.02; Ru(s) 3.46 0.09 0.06; Ru(s) -1.35 -3.31 0.07"}, "doubts": ["Some of these results are doubtful; see the notes after them."], "notes_on_the_results": {"doubts": ["In DFT 1 of its 4 starts didn't stay whole, and the lowest of those became Ru(dmbd)(CO)2* + CO*, so this minimum may be a high and short-lived one, whose energy is no guide to how strongly the face binds it."]}, "run_times": ["a search for a fragment's poses with the learned potential PET-MAD (135 atoms): 2,926 s on 16 vCPUs (Intel Xeon).", "relaxations with a learned potential, and not DFT (135 atoms): 51 s on one shared H100.", "rev-vdW-DF2 relaxation of a slab, 5 runs (112 to 135 atoms): 59 to 1,113 s each on 16 vCPUs (AMD EPYC, Intel Xeon).", "rev-vdW-DF2 single point on a slab, with a search for lower electronic states, 4 runs (112 to 135 atoms): 43 to 1,091 s each on 16 vCPUs (AMD EPYC, Intel Xeon).", "r²SCAN+rVV10 single point on a slab, with a search for lower electronic states, 2 runs (112 to 135 atoms): 177 to 901 s each on 16 vCPUs (AMD EPYC, Intel Xeon).", "optB88-vdW single point on a slab, with a search for lower electronic states, 2 runs (112 to 135 atoms): 119 to 302 s each on 16 vCPUs (AMD EPYC, Intel Xeon).", "RPBE single point on a slab, with a search for lower electronic states, 2 runs (112 to 135 atoms): 69 to 272 s each on 16 vCPUs (AMD EPYC, Intel Xeon).", "rev-vdW-DF2 force constants of an adsorbate by finite differences in the DFT code, 4 runs (135 atoms): 846 to 2,560 s each on 16 vCPUs (AMD EPYC, Intel Xeon)."]}